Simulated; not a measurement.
{"formula": "BaSrPuN3", "space_group": "C2/c", "property": "electric field gradients and quadrupole couplings", "method": {"name": "r²SCAN", "program": "dft", "known_error": "In our tests on 74 crystals, none a known magnet or with a U, 83 quadrupole couplings lay typically 10% from the measured ones, but small ones can be far off, and in four salts with nearly degenerate d orbitals Fe's Mössbauer splittings were mostly 1.6 to 3 times too large."}, "notes": ["The gradients are for atoms at rest. Vzz is the tensor's principal value of largest size. A coupling is the size of eQVzz/h, for the isotope's tabulated quadrupole moment Q (Stone, IAEA, INDC(NDS)-0833, 2021). A site's number counts its element's sites in the structure's order.", "Spin–orbit coupling is left out, which can move the gradients at and beside Pu. In our tests it moved some heavy elements' by next to nothing, and Bi's in Bi₂Se₃ by over half.", "The gradients are those of the magnetic state, whose order, uneven filling of the orbitals or slight distortion can give a site a gradient or an asymmetry that the structure's symmetry forbids. Where it makes a site's atoms differ, the largest is given. An NQR line leaves out the hyperfine field of that order, which would split it.", "The remaining notes are on the crystal's structure and ground state.", "A partly filled 5f shell has several states in r²SCAN, and a calculation can end in one that is up to 0.1 eV per atom above the lowest, with another gap and another ranking of the magnetic orders.", "r²SCAN puts the filled 5f levels of plutonium too high and the empty ones too low, so the real gap may be much wider than r²SCAN's.", "r²SCAN can choose the wrong magnetic order, or give one to a crystal that really has none."], "caution": "The crystal's structure or ground state is in some doubt; see the notes after the results.", "values": {"sites": {"Ba": {"Vzz_1e21_V_per_m2": 9.39, "asymmetry": 0.43, "isotope": "137Ba", "quadrupole_coupling_size_MHz": 53.6, "highest_NQR_line_MHz": 27.6}, "Sr": {"Vzz_1e21_V_per_m2": 8.53, "asymmetry": 0.05, "isotope": "87Sr", "quadrupole_coupling_size_MHz": 62.9, "highest_NQR_line_MHz": 10.5}, "Pu": {"Vzz_1e21_V_per_m2": null}, "N1": {"Vzz_1e21_V_per_m2": -4.4, "asymmetry": 0.33, "Vzz_axis": "along b (towards a neighbouring Pu)", "isotope": "14N", "quadrupole_coupling_size_MHz": 2.17, "highest_NQR_line_MHz": 1.81}, "N2": {"Vzz_1e21_V_per_m2": 1.76, "asymmetry": 0.63, "Vzz_axis": "at 81° to its shortest bond (to Pu)", "isotope": "14N", "quadrupole_coupling_size_MHz": 0.868, "highest_NQR_line_MHz": 0.788}}}, "structure": {"cell": {"a": 6.161, "b": 12.805, "c": 6.069, "beta": 99.38}, "sites": [["Ba", "4e", 0, 0.2438, 0.25], ["Sr", "4e", 0, 0.5761, 0.25], ["Pu", "4e", 0, 0.9377, 0.25], ["N", "4e", 0, 0.7717, 0.25], ["N", "8f", 0.2097, 0.0446, 0.5068]], "relaxed_in": "r²SCAN", "starting_structure": "a calculated one from the Alexandria database"}, "ground_state": {"method": "r²SCAN", "program": "dft", "energy_above_hull_meV_per_atom": 70, "magnetic_order": "ferromagnetic"}, "notes_on_the_results": {"notes": ["In 10²¹ V/m², Vzz comes out as +43.5 (asymmetry 0.25) at Pu. That isn't given as a value, since the f shell may be partly filled, and this calculation can't be relied on for which of its orbitals are filled.", "By Löwdin's projections, N1's p orbital along the axis of Vzz holds 1.43 electrons, and the two across it 1.30 each on average; N2's p orbital along the axis of Vzz holds 1.30 electrons, and the two across it 1.34 each on average. These counts move charge from anions to cations, so they compare only between sites with like neighbours, and to about 0.03 electron. In our tests an imbalance of under 0.2 electron followed the gradient poorly.", "The remaining notes are on the crystal's structure and ground state.", "The ground state's moments on plutonium are the spins alone, without the orbital moments that spin–orbit coupling brings. The real moments on plutonium, and their order, may be quite different, or they may vanish."]}, "run_times": {"this_property": ["r²SCAN single point with electric field gradients (12 atoms, 192 k-points, spin-polarised): 24 s on 16 vCPUs (AMD EPYC).", "r²SCAN single point (12 atoms, 192 k-points, spin-polarised): 27 s on 16 vCPUs (AMD EPYC).", "Together these used 14 vCPU-minutes."]}}